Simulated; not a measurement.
{"formula": "Li3Ca2IrO6", "space_group": "C2/m", "property": "electric field gradients and quadrupole couplings", "method": {"name": "r²SCAN", "program": "dft", "known_error": "These runs use the DFT code's usual PAW data, as the ground state did."}, "notes": ["The gradients are for atoms at rest. Vzz is the tensor's principal value of largest size. A coupling is the size of eQVzz/h, for the isotope's tabulated quadrupole moment Q (Stone, IAEA, INDC(NDS)-0833, 2021). A site's number counts its element's sites in the structure's order.", "Spin–orbit coupling is left out, which can move the gradients at and beside Ir. In our tests it moved some heavy elements' by next to nothing, and Bi's in Bi₂Se₃ by over half.", "The gradient at Ir depends on how its open d shell is filled, which spin–orbit coupling, left out here, can change. In our tests on four salts of Fe with nearly degenerate d orbitals, the splittings were mostly 1.6 to 3 times too large.", "The remaining notes are on the crystal's structure and ground state.", "The magnetic orders were compared without spin–orbit coupling, which is strong on Ir, and can change which is lowest.", "r²SCAN can choose the wrong magnetic order, or give one to a crystal that really has none."], "caution": "Some of these results are doubtful; see the notes after them.", "values": {"sites": {"Li1": {"Vzz_1e21_V_per_m2": -0.119, "asymmetry": 0.99, "isotope": "7Li", "quadrupole_coupling_size_MHz": 0.115, "highest_NQR_line_MHz": 0.066}, "Li2": {"Vzz_1e21_V_per_m2": 0.145, "asymmetry": 0.99, "isotope": "7Li", "quadrupole_coupling_size_MHz": 0.14, "highest_NQR_line_MHz": 0.08}, "Ca": {"Vzz_1e21_V_per_m2": 1.9, "asymmetry": 0.61, "isotope": "43Ca", "quadrupole_coupling_size_MHz": 1.88, "highest_NQR_line_MHz": 0.386}, "Ir": {"Vzz_1e21_V_per_m2": 19.8, "asymmetry": 0.23, "Vzz_axis": "towards a neighbouring O", "isotope": "191Ir", "quadrupole_coupling_size_MHz": 390, "highest_NQR_line_MHz": 197}, "O1": {"Vzz_1e21_V_per_m2": 10.3, "asymmetry": 0.33, "isotope": "17O", "quadrupole_coupling_size_MHz": 6.35, "highest_NQR_line_MHz": 1.87}, "O2": {"Vzz_1e21_V_per_m2": 10.2, "asymmetry": 0.44, "isotope": "17O", "quadrupole_coupling_size_MHz": 6.3, "highest_NQR_line_MHz": 1.83}}}, "structure": {"cell": {"a": 5.462, "b": 9.933, "c": 5.22, "beta": 108.15}, "sites": [["Li", "2a", 0, 0, 0], ["Li", "4g", 0, 0.3769, 0], ["Ca", "4h", 0, 0.1682, 0.5], ["Ir", "2d", 0, 0.5, 0.5], ["O", "4i", 0.2676, 0, 0.7376], ["O", "8j", 0.2102, 0.3587, 0.7382]], "relaxed_in": "r²SCAN", "starting_structure": "a guess, made by putting other elements into a structure that a learned potential had relaxed, and scaling its cell"}, "ground_state": {"method": "r²SCAN", "program": "dft", "energy_above_hull_meV_per_atom": 49, "magnetic_order": "ferromagnetic", "kind_of_order_is_decided_in_this_method": false}, "notes_on_the_results": {"notes": ["By Löwdin's projections in the DFT code, Ir's d orbitals hold 6.80 electrons, and dxy + dx²−y² − (dxz + dyz)/2 − dz² is +0.51, with z along the axis of Vzz. These counts move charge from anions to cations, so they compare only between sites with like neighbours, and to about 0.03 electron. A positive imbalance makes Vzz more positive, but uneven p orbitals, which aren't counted, often outweigh it.", "The gradient at Ir is less sure than the known error says.", "The gradients are those of the magnetic state, whose order, uneven filling of the orbitals or slight distortion can give a site a gradient or an asymmetry that the structure's symmetry forbids. Where it makes a site's atoms differ, the largest is given. Vzz runs from +6.4 to +10.2 at O2. An NQR line leaves out the hyperfine field of that order, which would split it.", "Where the asymmetry is near 1, Vzz's sign and axis say little.", "The remaining notes are on the crystal's structure and ground state.", "The magnetic order is undecided, since an order that lay near or below parallel spins in rougher runs has no final run on this structure.", "A distortion to a lower symmetry strains the crystal by up to 0.7% and shifts atoms by up to 0.05 Å, which is averaged out in the structure that is given.", "Without a U, the gap in r²SCAN of a compound with moments on an open d shell can be several times too narrow.", "By the formula's charges, its Ir has four 5d electrons, and in an octahedron spin–orbit coupling usually leaves such an ion with no moment (J = 0). So the real crystal may well have no moments on Ir, and no order of them. In our tests K₂OsBr₆ and Ba₂YIrO₆ kept their moments even with the coupling, though both are really non-magnetic (Warzanowski et al., doi:10.1103/PhysRevB.108.125120, 2023; and Hammerath et al., arXiv:1707.06027, 2017)."]}, "run_times": {"this_property": ["r²SCAN single point with electric field gradients (24 atoms, 384 k-points, spin-polarised): 95 s on 16 vCPUs (Intel Xeon).", "r²SCAN single point (24 atoms, 384 k-points, spin-polarised): 3.0 min on 16 vCPUs (Intel Xeon).", "Together these used 73 vCPU-minutes."]}}